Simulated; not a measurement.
{"formula": "FeGe(OH)6", "space_group": "P1", "property": "a calculation that gave no result", "of": "relaxed structure and ground state", "method": {"name": "rev-vdW-DF2", "program": "VASP 6.6.1", "in_general": "The crystal is relaxed with density functional theory in VASP, a plane-wave PAW code, using rev-vdW-DF2, a nonlocal van der Waals functional, with spin. DFT starts from a learned potential's guess (PET-MAD or PET-OMat) where that lies near the starting structure, and from the starting structure too where the guess goes far. A few collinear magnetic orders are tried wherever a moment survives, and the relaxation keeps the starting symmetry unless such an order lowers it. All this is at 0 K, for perfectly ordered crystals, without zero-point energy, spin–orbit coupling or a Hubbard U. VASP gives the energies, forces and stresses, and our own optimiser moves the atoms and the cell, with the stress corrected for the finite cutoff.", "caveats": ["The real crystal is in P4₂/n, with its H disordered. This is an ordered model of it."]}, "notes": ["Its times may leave out other runs that it had begun."], "structure": {"relaxed_in": null, "starting_structure": "one from the Crystallography Open Database (Ross et al., American Mineralogist, 1988), to which we added H by geometry", "before_relaxation": {"space_group": "P1", "cell": {"a": 7.488, "b": 7.594, "c": 7.594, "alpha": 90, "beta": 90, "gamma": 90}, "sites": [["Fe", "1a", 0, 0, 0], ["Fe", "1a", 0, 0.5, 0.5], ["Fe", "1a", 0.5, 0, 0.5], ["Fe", "1a", 0.5, 0.5, 0], ["Ge", "1a", 0, 0, 0.5], ["Ge", "1a", 0, 0.5, 0], ["Ge", "1a", 0.5, 0, 0], ["Ge", "1a", 0.5, 0.5, 0.5], ["O", "1a", 0.065, 0.073, 0.268], ["O", "1a", 0.065, 0.427, 0.232], ["O", "1a", 0.083, 0.733, 0.057], ["O", "1a", 0.083, 0.767, 0.443], ["O", "1a", 0.233, 0.063, 0.579], ["O", "1a", 0.233, 0.437, 0.921], ["O", "1a", 0.267, 0.079, 0.937], ["O", "1a", 0.267, 0.421, 0.563], ["O", "1a", 0.417, 0.557, 0.267], ["O", "1a", 0.417, 0.943, 0.233], ["O", "1a", 0.435, 0.732, 0.573], ["O", "1a", 0.435, 0.768, 0.927], ["O", "1a", 0.565, 0.232, 0.073], ["O", "1a", 0.565, 0.268, 0.427], ["O", "1a", 0.583, 0.057, 0.767], ["O", "1a", 0.583, 0.443, 0.733], ["O", "1a", 0.733, 0.579, 0.437], ["O", "1a", 0.733, 0.921, 0.063], ["O", "1a", 0.767, 0.563, 0.079], ["O", "1a", 0.767, 0.937, 0.421], ["O", "1a", 0.917, 0.233, 0.557], ["O", "1a", 0.917, 0.267, 0.943], ["O", "1a", 0.935, 0.573, 0.768], ["O", "1a", 0.935, 0.927, 0.732], ["H", "1a", 0.0227, 0.1965, 0.2717], ["H", "1a", 0.098, 0.7688, 0.3135], ["H", "1a", 0.1963, 0.4359, 0.2196], ["H", "1a", 0.2124, 0.7271, 0.0308], ["H", "1a", 0.216, 0.0491, 0.7075], ["H", "1a", 0.2178, 0.462, 0.7939], ["H", "1a", 0.2824, 0.2997, 0.5176], ["H", "1a", 0.2879, 0.2068, 0.9522], ["H", "1a", 0.2896, 0.9767, 0.2244], ["H", "1a", 0.303, 0.7289, 0.5668], ["H", "1a", 0.4159, 0.6869, 0.2785], ["H", "1a", 0.4747, 0.7769, 0.803], ["H", "1a", 0.5237, 0.2194, 0.1962], ["H", "1a", 0.5886, 0.3134, 0.7201], ["H", "1a", 0.6963, 0.2832, 0.4233], ["H", "1a", 0.7091, 0.021, 0.7825], ["H", "1a", 0.7216, 0.7069, 0.4594], ["H", "1a", 0.726, 0.7974, 0.0222], ["H", "1a", 0.7762, 0.9521, 0.2918], ["H", "1a", 0.7836, 0.5463, 0.2072], ["H", "1a", 0.7914, 0.2798, 0.9815], ["H", "1a", 0.8034, 0.5682, 0.7798], ["H", "1a", 0.9015, 0.2142, 0.6851], ["H", "1a", 0.9726, 0.8023, 0.7243]]}}, "notes_on_the_results": {"notes": ["It was stopped before it finished."]}, "run_times": {"this_calculation": ["The learned potential PET-OMat, first guess at the structure, which DFT may not use (56 atoms): 25 s on 4 vCPUs (AMD EPYC).", "VASP, rev-vdW-DF2 single point, 2 runs (56 atoms, 16 k-points, spin-polarised, light settings): 47 to 65 min each on 32 vCPUs (AMD EPYC).", "The learned potential PET-OMat, finite-difference Hessian to precondition DFT's relaxation, 2 runs (56 atoms): 36 to 41 s each on 4 vCPUs (Intel Xeon).", "VASP, rev-vdW-DF2 relaxation, unfinished, 2 runs (56 atoms, spin-polarised): 10 h (48 k-points) and 10 h (16 k-points) on 32 vCPUs (AMD EPYC).", "Together these used 700 vCPU-hours."]}}